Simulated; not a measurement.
{"material": "amorphous LuPrO₃ on monolayer WS₂", "family": "amorphous insulators on monolayer channels", "design": {"channel": "WS2", "host": "Lu", "guest": "Pr", "share": 0.5, "nitrogen": 0}, "what": "one periodic stack of amorphous LuPrO₃ and monolayer WS₂, with two interfaces", "formula": "Lu21Pr21W12H8O67S24", "method": "A stack is periodic, with one perfect trigonal prismatic sheet of 12 formula units between the two faces of a film of the insulator. The film was melted and quenched alone by the learned potential PET-MAD, with every mass set to 25 u, and four hydrogens on each face, which extra anions balance (two H₂O in an oxide). Restraints kept it within 21 Å, the anions apart, and each hydrogen on an anion near its face. That potential, with D3's dispersion, laid the sheet on the film and set the stack's height. Then r²SCAN+rVV10 relaxed its atoms for up to about eight steps at Γ, and r²SCAN at one other k-point lined up the sheet and the film's middle by the potentials at their atoms. The insulator's edges are medians over 6 cells of the glass alone, which PET-MAD quenched and r²SCAN relaxed. They are from PBE0 with 1/ε∞ of exact exchange, in one snapshot of PET-MAD's zero-point and 300 K vibrations. The sheet is cut from the 2H crystal, as r²SCAN+rVV10 relaxes that. Its edges are the free sheet's in HSE06, each moved as spin–orbit coupling moves r²SCAN's. The code is our DFT code, but for the crystal, the spin–orbit shifts and the glass's ε∞, which are VASP's.", "check_against_measurements": {"summary": "This method failed its check, against 20 barriers for holes by photoemission on MoS₂ and WS₂ of one or more layers. A change of insulator was 1.31 eV off (root mean square), where 0.5 was allowed and predicting no change gives 1.28. The values were 1.0 eV off, and the worst, one each of TiO₂ and ZnO, 2.5 eV. Three changes of channel on silica were 0.95 eV off, against 0.57. Six conduction edges by internal photoemission were from 0.4 eV too low to 1.4 eV too high. These figures are from before hydrogen was tethered to the anions in the melt. The channel's gap, which the barrier for electrons subtracts, is unchecked, as are the density, the permittivity and the bonds.", "properties": {}}, "known_limit": "Where our DFT code holds a lanthanide's 4f shell in the core, it uses pslibrary's PAW files with an added f projector. That projector was set by agreement with VASP, so a repeat in VASP isn't wholly independent.", "caveats": ["The barriers rest on the dipoles of the film's faces, which the potential and the assumed amount of hydrogen set, and the standard errors leave that out. The potential feels no long-range field, and nothing keeps a film unpolarised. So a stack's barriers are for the film's middle, between faces whose own can differ by 2 eV. An insulator that is grown on a sheet may meet it quite differently, and its screening of the sheet's gap isn't included.", "A stack has a gap if r²SCAN gives it over 0.3 eV at its one k-point. The others are averaged in, and the mean is unsound if they are the majority.", "The learned potential treated Pr as La. DFT has Pr with its 4f shell in the core, so the edges leave out any 4f levels.", "By our own rule, a cell is partly crystallised if its cations' strongest Bragg peak is over half a perfect crystal's. Glassy ones have 0.15 to 0.4 of it, and some lie between.", "The hybrid's gaps of these glasses can miss those of real films by about 2 eV either way. Silica's is 9.9 eV against a measured 8.9 (Afanas'ev and Stesmans, 2000).", "The quick quench leaves defects in some films, such as molecules of water, or silicon with under four anions."], "this_stack": {"electron_barrier_ev": 2.852, "hole_barrier_ev": 0.359, "r2scan_gap_at_one_k_point_ev": 1.148}, "mean_of_all_stacks": {"electron_barrier_ev": 3.296, "hole_barrier_ev": -0.086, "percent_with_a_gap": 100.0}, "partly_crystallised": false, "strongest_bragg_peak_of_the_cations": 0.407, "closest_pair_across_without_hydrogen": {"atoms": "S–O", "angstrom": 2.91}, "hydrogens_on_no_anion": 0, "oxygens_with_two_or_more_hydrogens": 0, "quench_ps": 15.0, "structure_from_learned_potential": {"lattice_angstrom": [[10.97, 0.0, 0.0], [-5.485, 9.5, 0.0], [0.0, 0.0, 24.765]], "sites_fractional": [["W", 0.1659, 0.6687, 0.0608], ["S", 0.8348, 0.3354, 0.9978], ["S", 0.8315, 0.332, 0.1239], ["W", 0.3325, 0.0003, 0.0606], ["S", 0.9983, 0.6675, 0.9976], ["S", 0.9989, 0.6679, 0.1243], ["W", 0.1656, 0.1678, 0.0621], ["S", 0.8328, 0.8337, 0.9973], ["S", 0.8307, 0.8347, 0.1239], ["W", 0.3318, 0.5001, 0.0609], ["S", 0.0016, 0.1705, 0.9984], ["S", 0.9972, 0.1662, 0.124], ["W", 0.4981, 0.8352, 0.0588], ["S", 0.1664, 0.5021, 0.9985], ["S", 0.1682, 0.5036, 0.1238], ["W", 0.5004, 0.334, 0.0613], ["S", 0.1634, 0.001, 0.9995], ["S", 0.1658, 0.0001, 0.1243], ["W", 0.6671, 0.6669, 0.06], ["S", 0.332, 0.3325, 0.9998], ["S", 0.3333, 0.3351, 0.125], ["W", 0.8323, 0.0004, 0.06], ["S", 0.4978, 0.6658, 0.9972], ["S", 0.5004, 0.6698, 0.1205], ["W", 0.6659, 0.1667, 0.0596], ["S", 0.3304, 0.8344, 0.9964], ["S", 0.3341, 0.8353, 0.1233], ["W", 0.8324, 0.5011, 0.0611], ["S", 0.4987, 0.1668, 0.997], ["S", 0.5002, 0.1662, 0.1235], ["W", 0.9973, 0.833, 0.0612], ["S", 0.6659, 0.4993, 0.9974], ["S", 0.6658, 0.5015, 0.1241], ["W", 0.0007, 0.3354, 0.0612], ["S", 0.6674, 0.0008, 0.9962], ["S", 0.6642, 0.9996, 0.122], ["O", 0.0699, 0.3545, 0.2365], ["Lu", 0.6478, 0.2329, 0.731], ["Pr", 0.0622, 0.204, 0.7328], ["Pr", 0.8667, 0.788, 0.6306], ["Pr", 0.2863, 0.4926, 0.2865], ["O", 0.9029, 0.3304, 0.5944], ["O", 0.4272, 0.9197, 0.5648], ["Pr", 0.6889, 0.5962, 0.7956], ["O", 0.4608, 0.9379, 0.4344], ["O", 0.107, 0.425, 0.8804], ["O", 0.6386, 0.1896, 0.3001], ["Lu", 0.9981, 0.1315, 0.3658], ["O", 0.3153, 0.4341, 0.7817], ["Lu", 0.2988, 0.0232, 0.4212], ["O", 0.952, 0.0049, 0.893], ["O", 0.4659, 0.2167, 0.393], ["O", 0.4764, 0.4766, 0.3347], ["Lu", 0.0211, 0.4165, 0.382], ["Pr", 0.0248, 0.6161, 0.7352], ["O", 0.1648, 0.5918, 0.331], ["O", 0.3621, 0.6025, 0.424], ["O", 0.6423, 0.2814, 0.6465], ["O", 0.8563, 0.4751, 0.3742], ["Lu", 0.4241, 0.7503, 0.6164], ["O", 0.2896, 0.2172, 0.7116], ["Lu", 0.8335, 0.253, 0.2509], ["O", 0.1094, 0.8612, 0.7436], ["O", 0.6441, 0.8481, 0.6327], ["Pr", 0.9928, 0.6967, 0.3297], ["O", 0.1235, 0.9373, 0.6149], ["O", 0.6419, 0.0256, 0.7339], ["O", 0.2324, 0.6656, 0.7894], ["O", 0.4788, 0.8917, 0.8531], ["O", 0.3287, 0.3531, 0.8772], ["O", 0.5062, 0.7295, 0.7658], ["O", 0.7104, 0.1655, 0.881], ["O", 0.6702, 0.5533, 0.5881], ["O", 0.4634, 0.6873, 0.5362], ["Lu", 0.8426, 0.5498, 0.4565], ["O", 0.5251, 0.8303, 0.3344], ["Pr", 0.5141, 0.1584, 0.5487], ["O", 0.5711, 0.3324, 0.8546], ["O", 0.3876, 0.2135, 0.6033], ["Pr", 0.8855, 0.3745, 0.8507], ["O", 0.104, 0.3298, 0.5315], ["O", 0.0378, 0.5017, 0.4624], ["O", 0.3739, 0.4076, 0.5075], ["O", 0.2012, 0.8433, 0.3725], ["Lu", 0.3105, 0.5764, 0.7276], ["O", 0.1379, 0.0881, 0.4133], ["O", 0.0811, 0.226, 0.6345], ["O", 0.9373, 0.7223, 0.5136], ["Lu", 0.3385, 0.7549, 0.3798], ["Lu", 0.5599, 0.8909, 0.5005], ["O", 0.811, 0.8542, 0.7949], ["O", 0.9081, 0.1948, 0.4284], ["O", 0.9322, 0.1936, 0.8162], ["Lu", 0.6983, 0.8574, 0.7218], ["O", 0.3316, 0.793, 0.687], ["O", 0.4969, 0.6711, 0.2404], ["Lu", 0.3714, 0.2691, 0.7964], ["O", 0.5637, 0.3794, 0.7458], ["Pr", 0.6707, 0.0732, 0.369], ["Lu", 0.1162, 0.4291, 0.6201], ["O", 0.7639, 0.0447, 0.2364], ["Pr", 0.0355, 0.8906, 0.8314], ["Pr", 0.1794, 0.1687, 0.5644], ["O", 0.8983, 0.2427, 0.328], ["Pr", 0.9339, 0.9099, 0.4723], ["O", 0.8342, 0.4762, 0.2589], ["O", 0.6278, 0.5192, 0.4421], ["O", 0.2779, 0.0336, 0.8819], ["O", 0.7829, 0.7192, 0.2868], ["O", 0.9614, 0.631, 0.6372], ["O", 0.5963, 0.6763, 0.8735], ["Lu", 0.2562, 0.5302, 0.5026], ["O", 0.8374, 0.3836, 0.761], ["Lu", 0.6831, 0.8584, 0.2724], ["O", 0.7074, 0.6619, 0.7024], ["Pr", 0.496, 0.4191, 0.6628], ["Lu", 0.5787, 0.5846, 0.5185], ["Pr", 0.8225, 0.0822, 0.615], ["O", 0.3558, 0.5349, 0.6468], ["O", 0.208, 0.6195, 0.5714], ["Lu", 0.4954, 0.0902, 0.8669], ["O", 0.9243, 0.9843, 0.5573], ["Pr", 0.2723, 0.0115, 0.6871], ["O", 0.6876, 0.803, 0.4686], ["Lu", 0.8997, 0.2922, 0.506], ["Lu", 0.7991, 0.4496, 0.5999], ["O", 0.2682, 0.0259, 0.5052], ["Pr", 0.7409, 0.9677, 0.8579], ["Pr", 0.1582, 0.7978, 0.5572], ["O", 0.8846, 0.7348, 0.4007], ["O", 0.7089, 0.0923, 0.5278], ["O", 0.0951, 0.4464, 0.704], ["O", 0.8012, 0.9445, 0.3507], ["Pr", 0.6466, 0.6971, 0.3828], ["Pr", 0.3337, 0.5923, 0.8578], ["O", 0.4451, 0.0919, 0.7807], ["O", 0.9074, 0.6363, 0.819], ["O", 0.1476, 0.1304, 0.8059], ["Lu", 0.0901, 0.218, 0.8716], ["Pr", 0.6284, 0.374, 0.3295], ["O", 0.1732, 0.3424, 0.3591], ["O", 0.7531, 0.3784, 0.5147], ["O", 0.9004, 0.9908, 0.6859], ["Lu", 0.4298, 0.8775, 0.7685], ["Pr", 0.3554, 0.3533, 0.4154], ["H", 0.0882, 0.3578, 0.1982], ["H", 0.4955, 0.6639, 0.2013], ["H", 0.7456, 0.6508, 0.2581], ["H", 0.839, 0.51, 0.2225], ["H", 0.2482, 0.0358, 0.9184], ["H", 0.3639, 0.3369, 0.9103], ["H", 0.6099, 0.6493, 0.909], ["H", 0.5685, 0.3672, 0.89]]}, "structure_after_r2scan": {"lattice_angstrom": [[10.97, 0.0, 0.0], [-5.485, 9.5, 0.0], [0.0, 0.0, 24.765]], "sites_fractional": [["W", 0.1111, 0.6897, 0.0597], ["S", 0.7791, 0.3571, 0.9954], ["S", 0.778, 0.355, 0.1225], ["W", 0.2774, 0.0227, 0.0596], ["S", 0.9447, 0.6898, 0.9957], ["S", 0.9441, 0.6901, 0.1228], ["W", 0.11, 0.1888, 0.0594], ["S", 0.7786, 0.8564, 0.9946], ["S", 0.7764, 0.8562, 0.1224], ["W", 0.275, 0.5222, 0.0589], ["S", 0.945, 0.1902, 0.995], ["S", 0.9421, 0.1882, 0.1219], ["W", 0.4441, 0.8574, 0.0585], ["S", 0.1105, 0.5243, 0.9955], ["S", 0.1105, 0.5232, 0.1231], ["W", 0.4446, 0.3562, 0.0593], ["S", 0.1108, 0.0229, 0.9961], ["S", 0.1103, 0.0224, 0.1229], ["W", 0.6118, 0.6897, 0.0583], ["S", 0.2756, 0.3559, 0.9967], ["S", 0.278, 0.3568, 0.1226], ["W", 0.7769, 0.0221, 0.0583], ["S", 0.4429, 0.6888, 0.995], ["S", 0.4435, 0.6902, 0.1203], ["W", 0.6121, 0.1889, 0.0586], ["S", 0.2764, 0.8559, 0.9957], ["S", 0.2786, 0.8568, 0.1228], ["W", 0.7782, 0.5229, 0.0593], ["S", 0.4448, 0.1894, 0.9958], ["S", 0.4458, 0.1896, 0.1224], ["W", 0.9437, 0.8567, 0.059], ["S", 0.6117, 0.5216, 0.9957], ["S", 0.6114, 0.5234, 0.1224], ["W", 0.9456, 0.3571, 0.0588], ["S", 0.6102, 0.0222, 0.9947], ["S", 0.6112, 0.0223, 0.1221], ["O", 0.1002, 0.3454, 0.2362], ["Lu", 0.6642, 0.2289, 0.732], ["Pr", 0.0775, 0.1965, 0.7317], ["Pr", 0.8849, 0.7819, 0.6311], ["Pr", 0.3091, 0.4871, 0.2896], ["O", 0.9189, 0.3214, 0.5944], ["O", 0.4426, 0.9089, 0.5637], ["Pr", 0.7068, 0.5893, 0.7957], ["O", 0.4818, 0.9319, 0.4328], ["O", 0.1261, 0.4295, 0.8871], ["O", 0.6592, 0.1792, 0.3013], ["Lu", 0.0165, 0.1216, 0.3678], ["O", 0.3261, 0.4291, 0.7864], ["Lu", 0.317, 0.0129, 0.4232], ["O", 0.9615, 0.0155, 0.8977], ["O", 0.4794, 0.2062, 0.3934], ["O", 0.4958, 0.4667, 0.3336], ["Lu", 0.0403, 0.4091, 0.3822], ["Pr", 0.0427, 0.6135, 0.7346], ["O", 0.1811, 0.5832, 0.3302], ["O", 0.3794, 0.5934, 0.4223], ["O", 0.6592, 0.271, 0.6467], ["O", 0.8739, 0.4653, 0.3745], ["Lu", 0.4423, 0.7448, 0.6171], ["O", 0.3038, 0.2184, 0.7131], ["Lu", 0.8531, 0.2458, 0.2536], ["O", 0.1232, 0.8575, 0.7453], ["O", 0.6617, 0.8472, 0.6343], ["Pr", 0.0064, 0.6844, 0.3298], ["O", 0.1391, 0.9309, 0.6164], ["O", 0.6666, 0.0216, 0.7459], ["O", 0.2473, 0.6601, 0.7883], ["O", 0.4916, 0.8865, 0.8552], ["O", 0.3444, 0.3445, 0.8811], ["O", 0.5212, 0.7223, 0.7681], ["O", 0.7231, 0.1698, 0.8826], ["O", 0.6881, 0.5475, 0.5885], ["O", 0.4818, 0.6776, 0.5367], ["Lu", 0.8608, 0.5403, 0.457], ["O", 0.5422, 0.8179, 0.3329], ["Pr", 0.5336, 0.1492, 0.5526], ["O", 0.5864, 0.3327, 0.8537], ["O", 0.4033, 0.2072, 0.6065], ["Pr", 0.9052, 0.3782, 0.8493], ["O", 0.1184, 0.3179, 0.5301], ["O", 0.052, 0.4904, 0.4623], ["O", 0.3897, 0.3971, 0.5075], ["O", 0.2158, 0.834, 0.3733], ["Lu", 0.3251, 0.5659, 0.729], ["O", 0.1555, 0.0804, 0.4171], ["O", 0.1005, 0.2186, 0.634], ["O", 0.9595, 0.7127, 0.5135], ["Lu", 0.3569, 0.7482, 0.3789], ["Lu", 0.5762, 0.8815, 0.5007], ["O", 0.831, 0.8505, 0.7954], ["O", 0.9161, 0.1785, 0.4284], ["O", 0.9507, 0.2008, 0.8155], ["Lu", 0.7136, 0.8501, 0.7218], ["O", 0.3528, 0.8015, 0.6862], ["O", 0.5211, 0.6582, 0.2382], ["Lu", 0.3854, 0.2663, 0.7964], ["O", 0.5781, 0.3725, 0.7458], ["Pr", 0.6906, 0.0616, 0.371], ["Lu", 0.1326, 0.421, 0.6208], ["O", 0.782, 0.0388, 0.2309], ["Pr", 0.0474, 0.8861, 0.8297], ["Pr", 0.1995, 0.1607, 0.5633], ["O", 0.9196, 0.2331, 0.3283], ["Pr", 0.9516, 0.8967, 0.4721], ["O", 0.8547, 0.4662, 0.2603], ["O", 0.6427, 0.5062, 0.4403], ["O", 0.287, 0.0174, 0.8858], ["O", 0.7998, 0.7116, 0.2875], ["O", 0.981, 0.6256, 0.6381], ["O", 0.6093, 0.6706, 0.8735], ["Lu", 0.2714, 0.5205, 0.5024], ["O", 0.8514, 0.3863, 0.7604], ["Lu", 0.7021, 0.8542, 0.2706], ["O", 0.7265, 0.6566, 0.7037], ["Pr", 0.5128, 0.4142, 0.6625], ["Lu", 0.5953, 0.574, 0.518], ["Pr", 0.8489, 0.0754, 0.6122], ["O", 0.3758, 0.531, 0.6486], ["O", 0.2258, 0.6108, 0.5713], ["Lu", 0.507, 0.0853, 0.8658], ["O", 0.9437, 0.9735, 0.5573], ["Pr", 0.2875, 0.0105, 0.6877], ["O", 0.7062, 0.7964, 0.4674], ["Lu", 0.9145, 0.2822, 0.5059], ["Lu", 0.8174, 0.443, 0.6007], ["O", 0.2875, 0.0183, 0.5074], ["Pr", 0.7558, 0.9759, 0.8503], ["Pr", 0.1759, 0.7912, 0.5601], ["O", 0.8977, 0.7244, 0.4002], ["O", 0.7251, 0.0825, 0.5285], ["O", 0.1101, 0.4383, 0.7046], ["O", 0.8182, 0.9384, 0.3477], ["Pr", 0.6639, 0.6899, 0.3823], ["Pr", 0.3579, 0.5948, 0.8564], ["O", 0.4586, 0.0865, 0.7806], ["O", 0.9253, 0.6289, 0.822], ["O", 0.1614, 0.1262, 0.8076], ["Lu", 0.1061, 0.2218, 0.8711], ["Pr", 0.6473, 0.3647, 0.3339], ["O", 0.1913, 0.3323, 0.3604], ["O", 0.7653, 0.3677, 0.5152], ["O", 0.9173, 0.9839, 0.6869], ["Lu", 0.4433, 0.8719, 0.7685], ["Pr", 0.3742, 0.3447, 0.4158], ["H", 0.1099, 0.3011, 0.2042], ["H", 0.5054, 0.6576, 0.1998], ["H", 0.7504, 0.6386, 0.2609], ["H", 0.8531, 0.502, 0.2249], ["H", 0.2556, 0.0521, 0.9151], ["H", 0.3891, 0.3281, 0.9113], ["H", 0.6296, 0.6433, 0.9078], ["H", 0.5862, 0.3686, 0.8893]]}, "definitions": "The barrier for holes is the channel's valence edge less the insulator's, and that for electrons is the insulator's conduction edge less the channel's. By our own rule, the glass's valence edge passes over one filled level for every 20 anions, which in oxides usually puts it 0.2 to 0.7 eV under the highest, and with nitrogen can put it further. Its conduction edge passes over up to as many empty levels that are spread over fewer than ten atoms.", "run_times": ["r²SCAN and HSE06 on the channel in our DFT code, 2 runs (3 to 12 atoms): 22 to 28 s each on 16 vCPUs (AMD EPYC, Intel Xeon).", "melt, quench and vibrations of the glass with PET-MAD, 6 runs (95 atoms): 1,451 to 1,990 s each on 4 vCPUs (AMD EPYC).", "r²SCAN relaxation of the glass in our DFT code, 6 runs (95 atoms): 149 to 1,392 s each on 16 vCPUs (AMD EPYC, Intel Xeon).", "levels of the glass in our DFT code, once with HSE06 and twice with dielectric-dependent PBE0, 6 runs (95 atoms): 384 to 648 s each on 16 vCPUs (AMD EPYC).", "melt and quench of the film with PET-MAD, 16 runs (117 atoms): 1,520 to 2,003 s each on 4 vCPUs (AMD EPYC).", "relaxation of the sheet on the film with PET-MAD and D3, 16 runs (153 atoms): 268 to 1,030 s each on 4 vCPUs (AMD EPYC, Intel Xeon).", "r²SCAN+rVV10 relaxation of the stack in our DFT code, 15 runs (153 atoms): 112 to 202 s each on 16 vCPUs (AMD EPYC).", "r²SCAN+rVV10 relaxation of the stack in our DFT code, with no result as it stopped with an error, 2 runs: 18 s each on 16 vCPUs (AMD EPYC)."]}